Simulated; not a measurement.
{"material": "amorphous SiO₂/largely crystalline HfO₂ with an oxide layer of 75% Ti and 25% Te", "family": "dipole layers between amorphous silica and largely crystalline hafnia", "design": {"dopant": "Ti", "codopant": "Te", "share": 25}, "added_cations_1e14_per_cm2": {"Te": 1.81, "Ti": 5.44}, "method": "Learned potentials made this structure. NEP89 quenched the two films, and PET-MAD relaxed them, and then, with every mass set to 25 u, melted the middle of the stack at 5000 K, held it at 3200 K for 4.5 ps, cooled it to 1400 K in 9 ps and then to 100 K, and relaxed it. r²SCAN at 500 eV (PAW, Γ point, dipole correction) then relaxed it for up to 12 steps, towards 0.12 eV/Å. Atoms tagged 0 stayed where the potentials put them, and those tagged 2 moved as one body. The undoped stacks' and crystalline oxides' values were calculated beforehand in the DFT code, with the same PAW files. A threshold shift is the vacuum step of a blank, which is the same stack with a layer of HfO₂, less this stack's.", "check_against_measurements": "This method missed its check: for six elements, differences between mean shifts were 0.32 V off, where 0.25 was allowed and predicting no change gives 0.44. That supports a large change's direction, and not its size. The other quantities are unchecked. No measured shift was compared for Te. Measured with Ti alone, in other stacks: about +0.25 V for 1 nm of its oxide (Maeng et al., Applied Physics Letters 96, 082905, 2010).", "limits": "There is no silicon channel, gate metal or fixed charge, and the layer was put at the interface by hand. The potentials have no explicit long-range electrostatics. PET-MAD's energies favour large dipoles more than r²SCAN's do, so it probably exaggerates differences between layers. The slab's free faces can set its gap. The melt's height is fixed by an assumed volume for each oxide, which the added thickness mostly repeats.", "note": "This is one small glass. Its step scatters from glass to glass by 0.6 to 1.2 V, depending on the layer, so only the mean of many is a prediction. A state's shares are as the DFT code divides it among the atoms, and another division would give other shares.", "zero_of_the_shifts": "The blank only adds HfO₂ to HfO₂, which should shift nothing, yet its vacuum step lies 0.26 ± 0.05 V from that of the stack with no layer, for an unknown cause. So the zero of these shifts is unsure by about that much, and those from the blank were mostly more negative than the measured ones.", "threshold_shift_of_all_cells_V": {"mean": -0.373, "standard_error": 0.063, "cells": 126, "mean_from_the_stack_with_no_layer": -0.104}, "r2SCAN": {"vacuum_step_hafnia_less_silica_eV": -2.32, "slab_gap_eV": 3.104, "highest_filled_state_shares": {"O": 0.95, "Si": 0.02, "Hf": 0.02, "Te": 0.0, "Ti": 0.01}, "lowest_empty_state_shares": {"O": 0.2, "Si": 0.01, "Hf": 0.01, "Te": 0.04, "Ti": 0.74}, "threshold_shift_V": 1.572, "largest_force_left_eV_per_angstrom": 0.107, "dopants": {"Te": {"effective_coordination_number": 3.08, "oxygen_bond_angstrom": 1.914, "share_of_its_oxygens_on_Si": 0.0, "share_of_its_oxygens_on_Hf": 0.83}, "Ti": {"effective_coordination_number": 4.18, "oxygen_bond_angstrom": 1.862, "share_of_its_oxygens_on_Si": 0.36, "share_of_its_oxygens_on_Hf": 0.55}}, "Si_O_Si_bridges": 41, "oxygens_on_one_Si": 14, "O_O_bonds": 0}, "structure_from_the_learned_potentials": {"cell_angstrom": [10.5, 10.5, 29.0], "elements": "O Si Si O Si Si O O O O O O O O Si Si O Si O O Si O Si O O O O O O O O O Si Si Si Si O Si O O O O O O O O O Si Si Si O O Si O Si Si Si O O Si O Si O O O O O O O O Si O O O O Hf O Hf Hf O O Hf O O Hf O O O O O O O O O Hf O O O O Hf Hf O Hf Hf Hf O O Hf O Hf O O Hf Hf Hf O Hf O Hf Hf O Hf O O O O O O O O O O O O Hf O O Hf O O Hf Hf O O O O O Te Te O O O O O O Ti O Ti O Ti Ti O O O O Ti O Ti", "tags": "001111010100100111101010100001111000001110011111100001000101111000001001212112212111211222221112121212211222212222211212111111122121111222211212111111111111111111111111", "positions_angstrom": [[3.792, 8.636, 7.603], [7.759, 6.128, 5.87], [9.352, 1.2, 9.415], [6.333, 5.253, 14.744], [0.078, 8.725, 8.927], [4.222, 9.372, 10.962], [2.529, 9.743, 5.674], [3.816, 4.939, 9.729], [0.84, 8.974, 7.477], [9.596, 7.446, 8.762], [9.82, 1.981, 8.006], [0.315, 0.647, 5.986], [1.112, 8.408, 10.12], [5.934, 2.507, 5.58], [5.158, 8.145, 8.344], [5.264, 0.457, 13.428], [6.459, 4.233, 12.199], [3.195, 1.1, 9.003], [5.745, 1.898, 12.885], [5.305, 6.587, 7.962], [0.311, 2.981, 11.725], [7.894, 6.068, 7.481], [6.316, 5.558, 13.141], [7.062, 10.428, 5.534], [5.737, 2.62, 10.214], [6.581, 5.103, 5.422], [7.075, 1.338, 7.732], [5.059, 8.904, 5.297], [7.426, 7.683, 5.461], [5.111, 8.504, 9.912], [3.37, 8.264, 11.864], [5.184, 10.079, 12.04], [5.507, 3.023, 11.771], [0.003, 4.905, 6.009], [1.467, 10.311, 6.759], [2.9, 5.617, 5.803], [6.392, 8.9, 7.602], [5.436, 4.038, 5.887], [9.623, 3.96, 12.229], [4.755, 8.216, 14.238], [7.736, 1.223, 9.903], [0.161, 3.307, 5.856], [8.515, 2.015, 5.683], [3.949, 2.456, 16.102], [1.15, 10.088, 12.248], [10.215, 1.953, 10.593], [2.744, 2.473, 9.679], [9.483, 0.349, 20.104], [6.261, 1.584, 9.084], [7.073, 1.446, 6.113], [10.377, 5.223, 7.608], [4.625, 1.343, 8.311], [3.629, 8.592, 5.967], [8.725, 5.186, 9.84], [6.535, 8.962, 5.963], [9.963, 1.967, 6.386], [4.356, 5.309, 8.227], [4.836, 6.154, 12.746], [9.2, 5.596, 5.288], [2.974, 3.784, 10.56], [3.33, 10.432, 10.145], [3.886, 7.37, 13.207], [9.767, 10.128, 9.258], [1.372, 5.433, 5.335], [4.016, 4.548, 5.216], [2.956, 5.472, 7.429], [5.168, 4.098, 7.503], [2.117, 0.875, 7.832], [9.528, 9.646, 18.997], [3.246, 7.139, 5.395], [9.157, 5.873, 8.461], [3.047, 6.716, 16.245], [4.266, 7.462, 23.784], [1.879, 9.572, 15.146], [0.769, 10.276, 23.739], [3.781, 7.737, 17.707], [4.417, 6.367, 19.247], [0.768, 3.656, 22.249], [4.269, 8.908, 22.262], [9.736, 3.898, 18.087], [6.02, 5.071, 21.767], [2.629, 5.294, 19.642], [5.801, 4.38, 17.706], [8.023, 0.996, 19.928], [4.267, 3.655, 22.251], [2.317, 9.417, 17.869], [0.341, 1.256, 19.95], [6.02, 10.321, 21.777], [0.767, 5.022, 23.724], [7.766, 10.276, 23.738], [7.77, 5.023, 23.724], [2.518, 5.07, 21.768], [7.696, 3.939, 20.167], [9.33, 0.655, 14.807], [2.532, 10.392, 19.678], [7.765, 2.218, 23.78], [10.28, 6.128, 14.48], [7.765, 7.463, 23.783], [4.309, 9.461, 19.941], [6.017, 6.318, 23.354], [8.058, 8.047, 18.437], [4.266, 2.216, 23.782], [0.768, 8.91, 22.264], [1.075, 8.155, 12.1], [0.77, 2.709, 18.495], [2.518, 2.541, 21.967], [9.518, 7.795, 21.972], [7.768, 8.909, 22.263], [9.516, 10.322, 21.782], [5.988, 5.047, 19.663], [6.017, 7.795, 21.971], [2.517, 10.322, 21.78], [9.517, 6.316, 23.354], [9.516, 1.074, 23.363], [2.517, 6.318, 23.354], [1.088, 9.078, 20.177], [9.284, 5.076, 19.564], [0.768, 2.218, 23.779], [0.576, 8.336, 18.229], [6.017, 1.07, 23.361], [0.543, 7.306, 16.416], [0.636, 0.257, 13.976], [2.41, 4.04, 18.113], [10.441, 1.24, 17.296], [0.765, 4.146, 20.126], [9.453, 9.06, 16.72], [10.279, 8.688, 13.865], [9.517, 2.543, 21.969], [4.272, 10.274, 23.736], [8.23, 6.409, 16.784], [4.269, 5.022, 23.724], [4.242, 3.865, 20.051], [2.039, 6.956, 18.749], [4.42, 9.473, 16.574], [4.21, 2.861, 18.036], [9.518, 5.07, 21.767], [6.016, 2.542, 21.968], [7.766, 3.657, 22.25], [2.518, 7.796, 21.972], [5.382, 1.494, 18.751], [6.278, 10.442, 19.558], [2.518, 1.073, 23.362], [7.431, 6.294, 19.243], [0.768, 7.462, 23.783], [1.828, 4.36, 15.312], [3.798, 0.584, 14.137], [3.937, 3.453, 11.838], [2.768, 2.896, 14.569], [8.881, 0.462, 16.607], [6.263, 10.43, 14.573], [2.334, 6.952, 13.579], [10.198, 6.768, 11.707], [7.482, 8.814, 20.206], [5.671, 7.217, 16.874], [1.488, 4.036, 11.159], [8.969, 5.551, 11.653], [6.814, 9.516, 17.8], [3.098, 0.047, 15.856], [2.631, 1.574, 18.578], [1.538, 6.21, 15.247], [6.632, 5.711, 16.492], [7.604, 6.38, 12.649], [1.713, 1.543, 15.392], [9.829, 6.977, 19.038], [0.917, 2.175, 13.016], [6.022, 8.813, 15.465], [7.589, 8.128, 15.036], [9.5, 7.61, 15.132]]}, "structure_after_r2SCAN": {"cell_angstrom": [10.5, 10.5, 29.0], "elements": "O Si Si O Si Si O O O O O O O O Si Si O Si O O Si O Si O O O O O O O O O Si Si Si Si O Si O O O O O O O O O Si Si Si O O Si O Si Si Si O O Si O Si O O O O O O O O Si O O O O Hf O Hf Hf O O Hf O O Hf O O O O O O O O O Hf O O O O Hf Hf O Hf Hf Hf O O Hf O Hf O O Hf Hf Hf O Hf O Hf Hf O Hf O O O O O O O O O O O O Hf O O Hf O O Hf Hf O O O O O Te Te O O O O O O Ti O Ti O Ti Ti O O O O Ti O Ti", "tags": "001111010100100111101010100001111000001110011111100001000101111000001001212112212111211222221112121212211222212222211212111111122121111222211212111111111111111111111111", "positions_angstrom": [[3.792, 8.636, 7.603], [7.759, 6.128, 5.87], [9.307, 1.201, 9.394], [6.18, 5.398, 14.552], [0.058, 8.732, 8.896], [4.219, 9.448, 10.925], [2.529, 9.743, 5.674], [3.814, 4.986, 9.734], [0.84, 8.974, 7.477], [9.58, 7.45, 8.758], [9.82, 1.981, 8.006], [0.315, 0.647, 5.986], [1.141, 8.4, 10.044], [5.934, 2.507, 5.58], [5.158, 8.145, 8.344], [5.288, 0.59, 13.29], [6.387, 4.393, 12.046], [3.185, 1.147, 8.984], [5.848, 2.003, 12.767], [5.305, 6.587, 7.962], [0.23, 3.095, 11.62], [7.894, 6.068, 7.481], [6.209, 5.726, 12.959], [7.062, 10.428, 5.534], [5.752, 2.714, 10.125], [6.581, 5.103, 5.422], [7.075, 1.338, 7.732], [5.059, 8.904, 5.297], [7.426, 7.683, 5.461], [5.075, 8.519, 9.909], [3.281, 8.446, 11.853], [5.243, 10.146, 11.954], [5.506, 3.117, 11.667], [0.003, 4.905, 6.009], [1.467, 10.311, 6.759], [2.9, 5.617, 5.803], [6.392, 8.9, 7.602], [5.436, 4.038, 5.887], [9.575, 4.066, 12.194], [4.6, 8.317, 14.201], [7.699, 1.205, 9.9], [0.161, 3.307, 5.856], [8.515, 2.015, 5.683], [3.745, 2.745, 15.838], [0.881, 10.204, 12.008], [10.132, 2.039, 10.544], [2.718, 2.54, 9.604], [9.175, 0.663, 19.791], [6.242, 1.597, 9.061], [7.073, 1.446, 6.113], [10.377, 5.223, 7.608], [4.625, 1.343, 8.311], [3.629, 8.592, 5.967], [8.702, 5.18, 9.828], [6.535, 8.962, 5.963], [9.963, 1.967, 6.386], [4.356, 5.309, 8.227], [4.73, 6.32, 12.575], [9.2, 5.596, 5.288], [2.947, 3.827, 10.514], [3.308, 10.515, 10.155], [3.765, 7.481, 13.137], [9.755, 10.132, 9.262], [1.372, 5.433, 5.335], [4.016, 4.548, 5.216], [2.956, 5.472, 7.429], [5.168, 4.098, 7.503], [2.117, 0.875, 7.832], [9.235, 9.958, 18.69], [3.246, 7.139, 5.395], [9.157, 5.873, 8.461], [2.859, 6.821, 16.074], [3.981, 7.782, 23.472], [1.812, 9.595, 14.699], [0.483, 10.596, 23.427], [3.528, 7.944, 17.494], [4.138, 6.633, 19.02], [0.483, 3.976, 21.937], [3.983, 9.228, 21.95], [9.461, 4.174, 17.778], [5.735, 5.391, 21.455], [2.337, 5.56, 19.353], [5.555, 4.62, 17.447], [7.702, 1.28, 19.629], [3.982, 3.975, 21.939], [2.047, 9.692, 17.55], [-0.002, 1.602, 19.636], [5.735, 10.641, 21.465], [0.482, 5.341, 23.412], [7.48, 10.595, 23.426], [7.485, 5.342, 23.412], [2.233, 5.39, 21.456], [7.427, 4.218, 19.857], [9.13, 0.851, 14.52], [2.291, 10.669, 19.351], [7.48, 2.538, 23.468], [10.095, 6.238, 14.293], [7.48, 7.782, 23.47], [4.044, 9.712, 19.649], [5.732, 6.637, 23.042], [7.777, 8.292, 18.158], [3.98, 2.536, 23.47], [0.483, 9.229, 21.952], [0.991, 8.259, 11.991], [0.489, 2.991, 18.173], [2.233, 2.861, 21.654], [9.233, 8.115, 21.66], [7.482, 9.228, 21.95], [9.231, 10.641, 21.47], [5.722, 5.324, 19.379], [5.732, 8.114, 21.659], [2.232, 10.642, 21.467], [9.232, 6.636, 23.042], [9.231, 1.394, 23.051], [2.232, 6.637, 23.042], [0.802, 9.413, 19.867], [9.001, 5.363, 19.237], [0.482, 2.538, 23.466], [0.304, 8.627, 17.964], [5.732, 1.39, 23.048], [0.344, 7.495, 16.186], [0.433, 0.339, 13.752], [2.139, 4.331, 17.813], [10.187, 1.524, 16.961], [0.481, 4.452, 19.814], [9.247, 9.303, 16.437], [10.068, 8.816, 13.69], [9.231, 2.862, 21.656], [3.986, 10.594, 23.424], [8.071, 6.502, 16.646], [3.983, 5.341, 23.412], [3.963, 4.15, 19.762], [1.774, 7.261, 18.522], [4.212, 9.647, 16.417], [3.932, 3.146, 17.756], [9.233, 5.39, 21.454], [5.73, 2.862, 21.655], [7.481, 3.977, 21.937], [2.233, 8.116, 21.66], [5.053, 1.735, 18.471], [5.994, 10.708, 19.235], [2.232, 1.392, 23.049], [7.158, 6.595, 19.05], [0.482, 7.782, 23.471], [1.506, 4.424, 15.127], [3.784, 0.749, 13.904], [3.914, 3.446, 11.777], [2.515, 3.038, 14.339], [8.646, 0.699, 16.3], [6.208, 10.563, 14.5], [2.218, 6.988, 13.451], [10.142, 6.856, 11.604], [7.198, 9.103, 19.89], [5.515, 7.436, 16.794], [1.455, 4.106, 11.096], [8.903, 5.652, 11.608], [6.582, 9.79, 17.447], [2.957, 0.114, 15.484], [2.347, 1.893, 18.358], [1.332, 6.304, 15.093], [6.448, 5.923, 16.276], [7.506, 6.554, 12.509], [1.607, 1.57, 15.175], [9.554, 7.281, 18.767], [0.84, 2.27, 12.902], [5.879, 8.976, 15.41], [7.38, 8.171, 14.926], [9.308, 7.727, 14.937]]}, "run_times": ["melt and quench of 2 cells with the learned potential PET-MAD, 64 runs (168 atoms): 2,744 to 5,994 s each on 4 vCPUs (AMD EPYC, Intel Xeon).", "r²SCAN relaxation, 128 runs (168 atoms): 97 to 1,153 s each on 16 vCPUs (AMD EPYC, Intel Xeon).", "HSE06 single point, 4 runs (168 atoms): 422 to 689 s each on 16 vCPUs (AMD EPYC, Intel Xeon)."]}